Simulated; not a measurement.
{"formula": "ZrTi3", "space_group": "Pmm2", "property": "relaxed structure and formation energy", "method": {"name": "r²SCAN", "program": "dft", "known_error": "On alloys and other crystals with few anions or none in our tests, it missed measured formation enthalpies by 0.05 eV per atom and volumes by 1.5% on average. Its competing phases and elements may have used any of our builds. Put on one zero, their energies agreed within 0.13 meV per atom in nine of ten, but about one magnetic run in fifty ended in another state."}, "notes": ["A learned potential took the relaxation's first steps, and DFT finished it. No distortion of lower symmetry was looked for, except any that an order of spins or orbitals brings, so the crystal may be unstable against one.", "The hull is built from a list of measured and predicted phases of these elements, in the same method. Most of those were relaxed by a learned potential and then loosely by DFT, which in a few left the potential's cell as it was.", "In our tests the cohesive energies of 22 transition metals missed by 0.4 eV per atom on average, and a compound carries its elements' errors in proportion.", "The states at the Fermi level are averaged over about 0.1 eV.", "A label such as Ti1 counts that element's sites, in the structure's order.", "The formation energy is relative to ω-Zr (lower in r²SCAN than its usual form) and ω-Ti (lower in r²SCAN than its usual form)."], "structure": {"cell": {"a": 3.035, "b": 4.765, "c": 5.225}, "sites": [["Zr", "1a", 0, 0, 0], ["Ti", "1b", 0, 0.5, 0.3484], ["Ti", "1c", 0.5, 0, 0.5038], ["Ti", "1d", 0.5, 0.5, 0.8282]], "relaxed_in": "r²SCAN", "before_relaxation": {"source": "a calculated one from the Alexandria database", "space_group": "Pmm2", "cell": {"a": 3.033, "b": 4.769, "c": 5.218}, "sites": [["Zr", "1a", 0, 0, 0], ["Ti", "1b", 0, 0.5, 0.3484], ["Ti", "1c", 0.5, 0, 0.503], ["Ti", "1d", 0.5, 0.5, 0.8276]]}}, "values": {"formation_energy_eV_per_atom": 0.071, "energy_above_hull_meV_per_atom": 71, "cohesive_energy_eV_per_atom": 4.86, "band_gap_eV": 0.0, "states_at_fermi_level_per_eV_per_atom": 0.88, "unenhanced_sommerfeld_coefficient_mJ_per_K2_per_mol_of_atoms": 2.08, "density_g_per_cm3": 5.16, "volume_Å3_per_atom": 18.88, "magnetic_order": "none", "dimensions_of_bonding": 3, "is_polar": true, "nearest_neighbours_Å": {"Ti–Ti": 2.92, "Zr–Ti": 2.96}, "neighbours": {"Zr": "10 Ti (4 at 2.96, 4 at 3.00 and 2 at 3.04 Å) and 2 Zr at 3.03 Å [anticuboctahedron]", "Ti1": "10 Ti at 2.93 to 3.11 Å and 2 Zr at 3.00 Å [anticuboctahedron]", "Ti2": "8 Ti (2 at 2.92, 4 at 2.94 and 2 at 3.03 Å) and 4 Zr (2 at 3.00 and 2 at 3.04 Å) [anticuboctahedron]", "Ti3": "8 Ti at 2.92 to 3.11 Å and 4 Zr at 2.96 Å [anticuboctahedron]"}, "lowest_mixture_of_other_formulas": [{"formula": "Ti", "share_of_atoms": 0.75}, {"formula": "Zr", "share_of_atoms": 0.25}], "energy_above_that_mixture_meV_per_atom": 71}, "measured": ["Measured on Ti0.75Zr0.25 (alloy, α (hcp), P63/mmc): band gap 0 eV (a metal, no gap)."], "notes_on_the_results": {"notes": ["Another structure of this formula, one from the Materials Project in space group P6_3/mmc, lies 26 meV per atom below the crystal. That structure has a formation energy of 0.045 eV per atom and 18.9 Å³ per atom, and is listed with 8 atoms in its primitive cell. On its own mesh of k-points, that structure's gap is zero in r²SCAN.", "No lower state came from starting with parallel or opposed spins."]}, "run_times": {"relaxation_and_ground_state": ["The learned potential PET-MAD, first guess at the structure, which DFT may not use (4 atoms): 15 s on 4 vCPUs (Intel Xeon).", "r²SCAN single point, 19 runs: from 4 s (4 atoms, 400 k-points, light settings) to 44 s (8 atoms, 216 k-points, spin-polarised, light settings) on 4 vCPUs, summing to 4.7 min.", "r²SCAN relaxation (4 atoms, 504 k-points, 5 steps): 26 s on 4 vCPUs (Intel Xeon).", "r²SCAN relaxation (4 atoms, 2,700 k-points, 6 steps): 31 s on 16 vCPUs (Intel Xeon).", "r²SCAN single point with band energies (4 atoms, 600 k-points, bands at 470 k-points): 31 s on 4 vCPUs (Intel Xeon).", "Together these used 32 vCPU-minutes."]}}